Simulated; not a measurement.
{"property": "binding energies and charge levels of a defect pair", "host": "rutile GeO₂", "formula": "GeO2", "space_group": "P4_2/mnm", "defect": "As on a site of Ge next to F on a site of O", "symbol": "As_Ge–F_O", "method": "The defects' values and the gaps are calculated by DFT, and not measured. The main ones are the hybrid HSE06's, with PBE0's and r²SCAN's beside them where those were obtained. The program is the DFT code, a plane-wave PAW code, at 420 eV, with one mean-value k-point in each supercell. In every functional the cell is held at r²SCAN's lattice, and the host's sites and the distances between them are r²SCAN's. At each charge r²SCAN relaxed many starts in the small cell (sites, bonds made or broken, spins and random moves), and the best of those in the main cell. HSE06 then relaxed the best few at the charges that might be stable, with further starts where a carrier might settle on one atom. PBE0, whose gap is wider, relaxed HSE06's lowest states again. Charged cells have Kumagai and Oba's correction (Phys. Rev. B 89, 195205), by our own code, with the static permittivity. Band edges are the perfect crystal's in the same functional, a hybrid's from a coarse mesh plus r²SCAN's change to a fine one, and they aren't shifted to the measured gap. As a check of the size, r²SCAN's lowest structures were relaxed again in the large cell. There is no spin–orbit coupling, dispersion term or vibrational energy. Each run's spin is collinear and fixed. Open shells with no net spin were tried only on dangling bonds in a covalent crystal, or where some moments had turned over by themselves. Holes on separate anions were mostly tried only with parallel spins, so their net spin is undecided.", "known_error": "Against 60 measured levels of pairs, most of them in Si and none a deep one in an oxide, this method's HSE06 missed by 0.09 eV on average and by at most 0.42, so close levels or spins may be in the wrong order, and 14 of the 60 came out metastable or at or beyond a band's edge. Against 18 measured binding energies HSE06 missed by 0.21 eV on average and by at most 0.74, nearly always binding too strongly. Other functionals' values weren't checked against measurements. Levels in wide-gap oxides and nitrides are probably less sure, since they move with the share of exact exchange. The large cell moved about 95% of r²SCAN's levels and bindings by 0.09 eV or less, though it tends to move a layered host's further. Searching 61 defects again, with three times the random moves, found a lower state in HSE06 for 5 of them, by 0.2 to 0.5 eV, and at 7 of 183 stable charges.", "definitions": "The two parts are nearest neighbours of their kinds of site, and an interstitial lies beside its partner or on an atom beside it. A binding energy is the separate parts' energy less the pair's, so it's positive where they attract. At a fixed charge the parts share it in the cheapest way that their counted states allow, which may leave a hole (h⁺) or an electron (e⁻) to the crystal. At a given Fermi level each has its own stable charge, and electrons come and go at that level. A neutral defect is the lowest of its neutral state and its charged ones with their carriers given to the crystal, at the band's edge or self-trapped. Each charge has the lowest sites, shape and spin that were found for it, so a level may join states on unlike sites. Levels are thermodynamic. Stable charges, structures and unlabelled values are HSE06's. A level at or just beyond an edge is of a localised state, and may lie inside the real gap, above all where HSE06's is too narrow. Another functional's values are for the same charges, from its own valence band, and may lie outside its own gap. They're left out where no such state was obtained in it, or its lowest isn't counted. A state isn't counted if a carrier has over 30% of its weight spread on the far half of the atoms, so shallow, hydrogen-like levels are missing, and such a donor or acceptor shows as charged across the gap. Nor is one in which the host breaks down at an extreme charge, by joining its anions with more holes than the parts bring or by further atoms leaving their sites, though most that have a milder charge's shape do count, as do most pairs with v_O at +2. Such states weren't searched in full. A state's energy is its cell's less the perfect cell's, with its electrons exchanged at the valence band's top and no reservoir for its atoms. Its nearest atoms are in Å from its middle. An atom's moment is the spin in its share of the cell, which can be a neighbour's dangling bond's. A small v is a vacancy.", "notes_with_values_in_HSE06_unless_they_name_another_method": [], "band_gap_eV": {"HSE06": 3.74, "PBE0": 4.47, "r2SCAN": 2.52}, "binding_energies": {"at_fixed_charge": [{"reaction": "As_Ge(+1) + F_O(+1) → As_Ge–F_O(+2)", "binding_eV": {"HSE06": -0.55, "PBE0": -0.55, "r2SCAN": -0.56, "r2SCAN_in_the_large_cell": -0.51}}, {"reaction": "As_Ge(-1) + F_O(+1) → As_Ge–F_O(0)", "binding_eV": {"HSE06": 1.25, "PBE0": 1.26, "r2SCAN": 1.22, "r2SCAN_in_the_large_cell": 1.14}}], "by_fermi_level_in_HSE06": [{"fermi_level": "the valence band's top", "reaction": "As_Ge(+1) + F_O(+1) → As_Ge–F_O(+2)", "binding_eV": {"HSE06": -0.55}}, {"fermi_level": "mid-gap", "reaction": "As_Ge(+1) + F_O(+1) → As_Ge–F_O(+2)", "binding_eV": {"HSE06": -0.55}}, {"fermi_level": "the conduction band's bottom", "reaction": "As_Ge(-1) + F_O(+1) → As_Ge–F_O(0)", "binding_eV": {"HSE06": 1.25}}], "between_neutral_defects_in_HSE06": {"binding_eV": {"HSE06": 1.51}, "with_their_carriers_in_the_crystal": ["As_Ge(+1)", "F_O(+1)"]}, "further_apart_in_r2SCAN": {"charge": 2, "about": "Some pairings beyond nearest neighbours, on the nearest pair's kinds of site, each relaxed once at its spin, with no search. A negative energy means that it's bound more strongly.", "pairings": [{"sites_apart_Å": 3.35, "energy_above_the_nearest_pair_eV": {"r2SCAN": -0.28}}, {"sites_apart_Å": 3.45, "energy_above_the_nearest_pair_eV": {"r2SCAN": -0.23}}, {"sites_apart_Å": 3.93, "energy_above_the_nearest_pair_eV": {"r2SCAN": -0.32}}, {"sites_apart_Å": 4.33, "energy_above_the_nearest_pair_eV": {"r2SCAN": -0.23}}, {"sites_apart_Å": 4.41, "energy_above_the_nearest_pair_eV": {"r2SCAN": -0.29}}]}}, "stable_charges_in_HSE06": [2, 0], "charge_transition_levels": [{"transition": "(+2/0)", "above_valence_band_eV": {"HSE06": 2.71, "PBE0": 3.1, "r2SCAN": 1.79, "r2SCAN_in_the_large_cell": 1.81}, "below_conduction_band_in_HSE06_eV": 1.03}], "levels_of_metastable_charges_between": [{"transition": "(+2/+1)", "above_valence_band_eV": {"HSE06": 2.89, "r2SCAN": 1.88}, "below_conduction_band_in_HSE06_eV": 0.85}, {"transition": "(+1/0)", "above_valence_band_eV": {"HSE06": 2.52, "r2SCAN": 1.69}, "below_conduction_band_in_HSE06_eV": 1.22}], "parts_alone": {"As_Ge": {"stable_charges_in_HSE06": [1, -1], "charge_transition_levels": [{"transition": "(+1/-1)", "above_valence_band_eV": {"HSE06": 3.61, "PBE0": 4.0, "r2SCAN": 2.68, "r2SCAN_in_the_large_cell": 2.64}, "below_conduction_band_in_HSE06_eV": 0.13}], "levels_of_metastable_charges_between": [{"transition": "(0/-1)", "above_valence_band_eV": {"HSE06": 3.42, "PBE0": 3.81, "r2SCAN": 2.59}, "below_conduction_band_in_HSE06_eV": 0.32}]}, "F_O": {"stable_charges_in_HSE06": [1], "charge_transition_levels": []}}, "states": [{"method": "HSE06", "charge": 2, "stable_for_fermi_levels_eV": [0.0, 2.71], "net_spin_μB": 0, "structure": "One As lies on a 6-fold site of Ge, with 5 O at 1.74 to 1.80 Å and 1 F at 2.07 Å. One F lies on a 3-fold site of O, with 2 Ge at 2.04 Å, 1 As at 2.07 Å and 5 O at 2.41 to 2.59 Å. Those two atoms are 2.07 Å apart.", "energy_eV": {"HSE06": -804.522}, "of_which_Kumagai_Oba_correction_eV": 0.593, "nearest_atoms": ["As 0.73 0.73 0.00", "F -0.73 -0.73 0.00", "O 1.96 1.96 0.00", "O -0.24 1.42 -1.36", "O 1.42 -0.24 1.36", "O 1.42 -0.24 -1.36", "O -0.24 1.42 1.36", "Ge -1.69 -1.69 1.52", "Ge -1.69 -1.69 -1.52", "O -2.44 -2.44 0.00"], "next_state_found": {"method": "HSE06", "higher_by_eV": {"HSE06": 0.11}, "net_spin_μB": 0, "structure": "One As lies on a 6-fold site of Ge, with 5 O at 1.75 to 1.82 Å and 1 F at 2.01 Å. One F lies on a 3-fold site of O, with 1 As at 2.01 Å, 2 Ge at 2.04 to 2.09 Å and 5 O at 2.36 to 2.63 Å. Those two atoms are 2.01 Å apart."}}, {"method": "HSE06", "charge": 1, "stable_for_fermi_levels_eV": null, "net_spin_μB": 1, "structure": "One F lies on a 3-fold site of O, with 2 Ge at 1.92 to 1.98 Å and 1 As at 2.26 Å. One As lies on a 6-fold site of Ge, with 5 O at 1.77 to 1.94 Å and 1 F at 2.26 Å. Those two atoms are 2.26 Å apart. Its largest moments, in μB, are 0.33 on As, 0.13 on O, 0.12 on O, 0.10 on O and 0.10 on O.", "energy_eV": {"HSE06": -801.628}, "of_which_Kumagai_Oba_correction_eV": 0.16}, {"method": "HSE06", "charge": 0, "stable_for_fermi_levels_eV": [2.71, 3.74], "net_spin_μB": 0, "structure": "One F lies 0.39 Å from a 3-fold site of O, with 2 Ge at 1.90 to 1.94 Å, 1 As at 2.33 Å and 2 O at 2.44 Å. One As lies on a 6-fold site of Ge, with 5 O at 1.84 to 2.14 Å and 1 F at 2.33 Å. Those two atoms are 2.33 Å apart.", "energy_eV": {"HSE06": -799.106}, "of_which_Kumagai_Oba_correction_eV": 0, "nearest_atoms": ["F -0.47 0.47 0.96", "As 0.47 -0.47 -0.96", "O 1.33 -1.33 -2.33", "Ge 0.59 -0.59 2.13", "O -0.39 0.39 -2.45", "Ge -1.82 1.82 0.63", "O 1.95 0.92 -0.87", "O -0.92 -1.95 -0.87", "O 1.40 -1.40 0.74", "O -0.90 2.61 2.05", "O -2.61 0.90 2.05", "O -0.34 0.33 3.50", "O 1.84 0.85 2.04", "O -0.85 -1.84 2.04"]}], "search": {"charges_tried": [-2, -1, 0, 1, 2], "r2SCAN_relaxations_in_the_small_cell": 245, "r2SCAN_relaxations_in_the_main_cell": 16, "HSE06_relaxations": 5}, "host_crystal": {"lattice": "relaxed in r²SCAN", "primitive_cell_Å": ["0.0000 0.0000 2.8698", "4.4105 0.0000 0.0000", "0.0000 4.4105 0.0000"], "atoms_Å": ["Ge 0.0000 0.0000 0.0000", "Ge 2.2052 2.2052 1.4349", "O 1.3496 1.3496 0.0000", "O 3.0609 3.0609 0.0000", "O 0.8556 3.5549 1.4349", "O 3.5549 0.8556 1.4349"], "static_permittivity_in_r2SCAN_xx_yy_zz": [14.1, 14.1, 10.4], "supercells": {"small": {"atoms": 84, "nearest_image_Å": 9.7}, "main": {"atoms": 144, "nearest_image_Å": 12.3, "matrix": [[3, 0, 2], [-3, 2, 0], [-3, 0, 2]], "k_point": [0.23, -0.23, 0.25]}, "large": {"atoms": 360, "nearest_image_Å": 16.4}}}, "run_times": ["search of many r²SCAN relaxations, four at a time, in the small cell, 9 runs (84 atoms): 411 to 1,194 s each on 16 vCPUs (AMD EPYC).", "r²SCAN relaxation, in the main cell, 22 runs: 38 to 130 s each on 8 vCPUs (AMD EPYC, Intel Xeon).", "HSE06 band edges, in the primitive cell (6 atoms): 9 s on 32 vCPUs (AMD EPYC).", "r²SCAN band edges, in the primitive cell, 2 runs (6 atoms): 5 to 11 s each on 32 vCPUs (AMD EPYC).", "HSE06 relaxation, in the main cell, 6 runs: 5 to 9 s each on one H100.", "r²SCAN relaxation, in the large cell, 3 runs: 5 to 7 s each on one H100.", "PBE0 relaxation, in the main cell, 3 runs: 5 to 6 s each on one H100.", "PBE0 band edges, in the primitive cell (6 atoms): 12 s on 32 vCPUs (AMD EPYC)."]}